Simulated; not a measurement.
{"film": "amorphous Ga–Zn oxide (Ga:Zn = 2:1)", "defect": "one added H", "method": "Plane-wave PAW DFT in VASP 6.6.1, with the potentials In_d, Ga_d_GW, Zn, O and H, at 450 eV, in a periodic amorphous cell of about 72 metal atoms, made self-consistent at the one k-point (¼, ¼, ¼). Each run begins with a rough one in PBEsol, which in a charged cell gives a BRMIX warning, as it starts from neutral atoms. Every run is a single point at a structure that r²SCAN relaxed in our DFT code, in a cell that a learned potential had quenched. A defect's structure is a minimum from a search about one site. It needn't be the lowest there, nor its charge the stable one. The cell has one defect for about 100 O, and a uniform background cancels any charge. Its O are matched to the perfect film's by the least movement, which also names any vacant site, and a distance from the defect is from the nearest of that site and its H. The O K edge is the absorption of X-rays by one O's 1s electron, in the dipole approximation, as the mean of three polarisations. The cell is made self-consistent, without spin, with a whole 1s electron or half of one taken from that O and from the cell, in the meta-GGA r²SCAN or LAK. With that density held, the empty levels are found at four special k-points. A line's energy is its level, plus the cost in total energy of the whole hole in the same functional, plus one constant for each method, which puts crystalline ZnO's highest peak at 537.6 eV, the median of seven published spectra, which span 1.1 eV. Lines are Gaussians, 1 eV wide at half height, and there are no vibrations or excitations of a second electron. Everything is for 528 to 548 eV. The edge is where the cross-section first reaches 0.25 Mb, the mean energy is weighted by it, and a peak is a maximum that stands out by 3% of the highest. An initial-state shift is the depth of r²SCAN's 1s level with no hole, less the mean in the perfect cell. For that, the levels of the half of the atoms that lie furthest from the defect are aligned with the perfect cell's. The O is the hydroxyl's, or at a vacancy the one within 4 Å whose level the vacancy changes most, up or down. It's compared with the O at the same site of the perfect film. A film's spectrum would be the mean over all its O. The initial-state shifts aren't corrected for the charged defect's periodic images or background. In, Ga and Zn count as bonded to O within 2.65, 2.35 and 2.5 Å, and to H within 2.45, 2.2 and 2.25, and H to O within 1.3.", "film's_making": "The film is modelled by 8 cubic, periodic and stoichiometric cells of 168 atoms, with no surface and no hydrogen of their own. A learned potential cooled each from a melt, at 10 K/ps from 1,900 to 700 K, at no pressure. r²SCAN relaxed the cells to zero pressure, though a cube keeps a shear stress of about 1 GPa, and aged them: it put a vacancy (neutral, and +2) or a proton at each O, or a hydride beside each metal atom, relaxed, undid that and relaxed again, and kept any form that was over 0.04 eV lower with no O–O or metal–metal bond. A wider search can still find lower ones. A sputtered or ALD film isn't made so, and its structure may differ.", "known_errors": "At three sites in r²SCAN with a whole hole, a 3×3×3 mesh in place of the four k-points changed the cross-section by 1% on average, and moved the edge and peaks by at most 0.1 eV, though a faint peak can come or go. No larger cell was tried, and no second code has repeated a spectrum.", "lab_check": "Six measured peaks of crystalline β-Ga₂O₃, In₂O₃ and Mg(OH)₂ were compared with our nearest ones. On the scale that we had fixed beforehand, from the highest peaks of ZnO and MgO, r²SCAN's with a whole hole were 1.0 eV off on average, or 30% of the peaks' spacing, which misses our bar of 15%. That matched different peaks of MgO, so after seeing the spectra we set the scale here on ZnO alone. On it the miss is 0.5 eV (15%) with a whole hole in either functional, which is no fresh test. Half a hole does as well on the oxides, but gives no separate first peak in the hydroxide. The heights weren't checked, and we found no measured spectrum of a film like these or of a defect.", "series": "O K edges: added H atoms in amorphous Ga–Zn oxide (Ga:Zn = 2:1)", "cell": {"name": "cell 4, site 104", "atoms_with_no_defect": "Ga48 Zn24 O96", "side_Å": 12.8, "film's_density_g/cm³": 5.08}, "charge": "+1", "hydrogen_is": "a hydroxyl", "atoms_within_4_Å_of_the_defect_or_described_below,_by_their_numbers_in_this_cell,_xyz_in_Å": "H 168: 0.00 0.00 0.00; O 104: -0.04 -0.11 -1.01; O 118: -0.08 0.42 1.56; Ga 34: -1.34 1.00 -1.77; Ga 47: 1.42 -0.81 -1.97; Zn 61: 1.14 -0.98 2.09; Ga 13: 0.50 2.14 1.43; O 87: 2.42 -0.74 0.69; O 99: -0.87 2.54 0.14; O 154: -2.86 0.79 -0.70; O 140: -2.45 -1.32 1.25; O 159: 2.12 2.14 0.58; Zn 65: -1.68 0.03 2.67; Ga 32: 3.13 0.76 -0.08; O 137: 0.20 -2.70 1.75; Ga 16: -2.58 2.06 0.64; O 81: 3.03 0.09 -1.78; Ga 17: -3.43 -0.95 -0.27; O 107: 1.65 -2.61 -1.82; O 84: -0.77 2.64 -2.37; Ga 10: -1.63 -2.91 1.56; O 102: -1.66 0.13 -3.36; O 117: 1.29 -0.10 -3.67", "O": "atom 104", "is": "a hydroxyl's O", "neighbours_(and_how_many_O_each_metal_has)": "Ga at 1.88 Å (4 O), Ga at 1.88 Å (4 O); H at 1.015 Å", "from_the_defect_Å": 1.01, "in_the_perfect_film": "Ga at 1.83 Å (4 O), Ga at 1.84 Å (5 O), Zn at 2.02 Å (4 O)", "moved_from_there_Å": 0.19, "initial-state_shift_in_r²SCAN_eV": 0.84, "of_which_the_change_from_the_perfect_film_eV": 1.09, "absorption_in_the_perfect_film": {"cross-section_in_Mb_at_every_0.5_eV_from_528_eV": {"r²SCAN, whole hole": "0.00 0.00 0.00 0.00 0.00 0.00 0.00 0.02 0.07 0.16 0.31 0.57 0.81 1.05 1.17 1.13 1.07 1.07 1.10 1.01 0.93 0.88 0.77 0.62 0.47 0.41 0.42 0.39 0.36 0.35 0.33 0.30 0.26 0.25 0.27 0.29 0.31 0.32 0.34 0.36 0.37", "r²SCAN, half a hole": "0.00 0.00 0.00 0.00 0.00 0.00 0.01 0.04 0.08 0.15 0.26 0.38 0.55 0.80 0.98 1.01 1.03 1.19 1.32 1.27 1.24 1.24 1.17 0.94 0.71 0.65 0.59 0.52 0.49 0.47 0.43 0.36 0.32 0.31 0.34 0.35 0.36 0.38 0.42 0.42 0.38", "LAK, whole hole": "0.00 0.00 0.00 0.00 0.00 0.00 0.01 0.03 0.08 0.17 0.34 0.59 0.82 1.07 1.18 1.12 1.03 1.03 1.03 0.94 0.89 0.84 0.72 0.59 0.46 0.39 0.40 0.38 0.34 0.33 0.32 0.29 0.26 0.25 0.27 0.29 0.30 0.32 0.34 0.36 0.36"}, "peaks_in_eV_(and_Mb)": {"r²SCAN, whole hole": "535.0 (1.17), 536.9 (1.10)", "r²SCAN, half a hole": "537.0 (1.32), 547.3 (0.43)", "LAK, whole hole": "535.0 (1.18)"}, "edge_eV": {"r²SCAN, whole hole": 532.83, "r²SCAN, half a hole": 532.96, "LAK, whole hole": 532.78}, "mean_energy_eV": {"r²SCAN, whole hole": 538.53, "r²SCAN, half a hole": 539.05, "LAK, whole hole": 538.48}}, "absorption_with_the_defect": {"cross-section_in_Mb_at_every_0.5_eV_from_528_eV": {"r²SCAN, whole hole": "0.00 0.00 0.00 0.00 0.00 0.00 0.00 0.00 0.00 0.00 0.02 0.05 0.14 0.31 0.57 0.78 0.85 0.83 0.87 1.00 1.17 1.34 1.58 1.65 1.36 1.00 0.75 0.63 0.57 0.52 0.44 0.36 0.33 0.33 0.33 0.33 0.32 0.30 0.29 0.28 0.28", "r²SCAN, half a hole": "0.00 0.00 0.00 0.00 0.00 0.00 0.00 0.00 0.00 0.01 0.03 0.06 0.12 0.22 0.35 0.53 0.69 0.73 0.73 0.82 1.05 1.10 0.97 1.11 1.42 1.58 1.41 1.15 1.05 0.98 0.84 0.64 0.52 0.49 0.47 0.47 0.45 0.41 0.36 0.34 0.32", "LAK, whole hole": "0.00 0.00 0.00 0.00 0.00 0.00 0.00 0.00 0.00 0.00 0.01 0.05 0.13 0.28 0.52 0.73 0.86 0.91 0.96 1.01 1.14 1.30 1.52 1.58 1.31 0.97 0.73 0.62 0.56 0.52 0.44 0.36 0.32 0.32 0.33 0.33 0.32 0.30 0.28 0.27 0.27"}, "peaks_in_eV_(and_Mb)": {"r²SCAN, whole hole": "539.3 (1.67)", "r²SCAN, half a hole": "538.3 (1.12), 540.5 (1.58)", "LAK, whole hole": "539.3 (1.61)"}, "edge_eV": {"r²SCAN, whole hole": 534.36, "r²SCAN, half a hole": 534.61, "LAK, whole hole": 534.42}, "mean_energy_eV": {"r²SCAN, whole hole": 539.75, "r²SCAN, half a hole": 540.59, "LAK, whole hole": 539.75}}, "change_from_the_perfect_film_eV": {"edge": {"r²SCAN, whole hole": 1.52, "r²SCAN, half a hole": 1.65, "LAK, whole hole": 1.64}, "mean energy": {"r²SCAN, whole hole": 1.22, "r²SCAN, half a hole": 1.54, "LAK, whole hole": 1.27}}, "run_times": ["r²SCAN ground state, with core levels and field gradients, in VASP, 2 runs (168 to 169 atoms): 574 to 762 s each on 16 vCPUs (AMD EPYC).", "r²SCAN single point with a core hole, and its absorption at that density, in VASP, 2 runs (168 to 169 atoms): 1,327 to 1,673 s each on 16 vCPUs (Intel Xeon).", "r²SCAN single point with half a core hole, and its absorption at that density, in VASP, 2 runs (168 to 169 atoms): 1,735 to 2,070 s each on 16 vCPUs (AMD EPYC).", "LAK single point with a core hole, and its absorption at that density, in VASP, 2 runs (168 to 169 atoms): 1,868 to 2,140 s each on 16 vCPUs (AMD EPYC, Intel Xeon).", "LAK ground state, with core levels and field gradients, in VASP, 2 runs (168 to 169 atoms): 626 to 674 s each on 16 vCPUs (AMD EPYC)."]}